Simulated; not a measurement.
{"material": "3 layers of InSe, stacked as AbbA CaaC AccA", "series": ["3 layers of InSe: the stacking changes"], "method": "Plane-wave PAW DFT in VASP, with static nuclei and a dipole correction, for a free-standing stack. It's relaxed in r²SCAN+rVV10 at 380 eV and 9×9 k-points, and again in each of rev-vdW-DF2, optB86b-vdW and LDA, on that method's own lattice. The lattice is the lone layer's. HSE06-D3(BJ) gives single points on the r²SCAN+rVV10 structures, at 350 eV and 6×6 k-points. Levels are generalised Kohn–Sham ones, on the mesh and the lines of symmetry, or for HSE06 on its mesh and at the main method's edges and valleys. Spin–orbit coupling is left out unless it's named, and starts with spin were tried in r²SCAN+rVV10. Each layer's type of structure is assumed, and it may never have been made in that form. The stacking is chosen, and keeps its threefold symmetry. It needn't be the lowest. The FFT grids are set by hand, so that compared runs share them, and VASP warns wherever one is under its accurate size.", "definitions": "A stacking's letters are its planes' sites from the bottom, with capitals for the anions and a space between layers. Two layers are parallel if the sites run the same way from the first plane of each to its second. The binding energy is against the layers alone on the same lattice, per area of one interface, and a spacing is between the facing planes of atoms. The potential's step is the electrostatic potential in the vacuum above less that below, and so is positive where the dipole points up. An electron's vacuum level is that much higher below than above. The polarisation is the dipole per area, which is ε₀ times the step. The moved electrons are those that cross the middle of a gap as the layers are put together.", "known_errors": ["Against measurements, r²SCAN+rVV10's mean absolute error, as a share of their mean, is 16% for the steps of BN's and four dichalcogenides' parallel stacks of 2 to 6 layers (chiefly Wang et al., arXiv:2108.07659, and Cao et al., arXiv:2407.20303; 14 values, mostly too low; 18% in changes between like cases, with 13 of 16 the right way; mark met); 0.3% for hexagonal layers' lattice constants, against their bulk crystals' (11 values, mostly too high; 2.2% in changes between like cases, with 53 of 53 the right way; mark met); 1.6% for the distances between layers' middles, against their bulk crystals' (13 values, mostly too high; 3.4% in changes between like cases, with 67 of 67 the right way; mark met). The marks are our own, and were set beforehand.", "r²SCAN+rVV10's steps are 10% off measured ones in bilayers and 20% in thicker stacks, for BN and dichalcogenides. It puts MoS₂'s above those of WS₂, MoSe₂ and WSe₂, where the one study of all four puts it lowest.", "The LDA has no long-range dispersion. Its binding energies in an early sample of bilayers differ from r²SCAN+rVV10's by 34% (144 cases, mostly below, and 50% at worst).", "Band edges and gaps weren't checked against measurements. These methods' gaps, HSE06's included, are usually under a free layer's quasiparticle gap."], "doubts": ["Some of these results are doubtful; see the notes after them."], "layers": [{"layer": "InSe", "structure": "of GaSe's type", "r²SCAN+rVV10": {"own_lattice_constant_A": 4.005, "strain_percent": 0.0, "size_of_its_own_step_V": 0.0}}], "each_layer_against_the_one_below": ["parallel", "antiparallel"], "lattice_constant_A": {"r²SCAN+rVV10": 4.005, "rev-vdW-DF2": 4.035, "optB86b-vdW": 4.022, "LDA": 3.951}, "binding_energy_meV_per_A2": {"r²SCAN+rVV10": 14.82, "LDA": 10.05}, "spacings_from_the_bottom_A": {"r²SCAN+rVV10": [3.119, 3.164], "rev-vdW-DF2": [3.003, 3.076], "optB86b-vdW": [3.014, 3.078], "LDA": [2.868, 2.948]}, "potential's_step_mV": {"r²SCAN+rVV10": -0.1, "rev-vdW-DF2": 7.1, "optB86b-vdW": 6.9, "LDA": 11.1}, "methods_agree_on_its_sign": "too small to tell in some", "polarisation_pC_per_m": {"r²SCAN+rVV10": -0.001, "rev-vdW-DF2": 0.063, "optB86b-vdW": 0.061, "LDA": 0.098}, "rise_of_the_mean_potential_at_the_atoms_from_each_layer_to_the_next_mV": {"r²SCAN+rVV10": [14.1, -14.1], "rev-vdW-DF2": [26.1, -20.1], "rev-vdW-DF2 with spin–orbit coupling": [26.2, -20.2], "optB86b-vdW": [25.2, -18.9], "LDA": [31.5, -19.8]}, "electrons_moved_up_across_each_gap_1e12_per_cm2": {"r²SCAN+rVV10": [-0.42, 0.13]}, "gap_eV": {"r²SCAN+rVV10": 1.31, "rev-vdW-DF2": 0.738, "rev-vdW-DF2 with spin–orbit coupling": 0.718, "optB86b-vdW": 0.816, "LDA": 0.833, "HSE06": 1.645}, "valence_and_conduction_edges_against_the_vacuum_above_eV": {"r²SCAN+rVV10": [-5.808, -4.498], "rev-vdW-DF2": [-5.713, -4.976], "rev-vdW-DF2 with spin–orbit coupling": [-5.685, -4.967], "optB86b-vdW": [-5.69, -4.874], "LDA": [-5.642, -4.809], "HSE06": [-6.018, -4.373]}, "their_places": {"r²SCAN+rVV10": ["0.13 of the way from Γ to M, with 27%, 48% and 25% on the layers from the bottom", "Γ, with 32%, 39% and 29% on the layers from the bottom"], "rev-vdW-DF2 with spin–orbit coupling": ["0.15 of the way from Γ to K, with 29%, 47% and 24% on the layers from the bottom", "Γ, with 34%, 35% and 31% on the layers from the bottom"], "HSE06": ["0.13 of the way from Γ to M, with 26%, 49% and 25% on the layers from the bottom", "Γ, with 31%, 40% and 29% on the layers from the bottom"]}, "r²SCAN+rVV10_structure": {"cell_A": [[3.4685, -2.0026, 0.0], [3.4685, 2.0026, 0.0], [0.0, 0.0, 37.0]], "fractional_positions": {"Se": "0.0000 0.0000 0.1985; 0.0000 0.0000 0.3431; 0.6667 0.6667 0.4273; 0.6667 0.6667 0.5718; 0.0000 0.0000 0.6574; 0.0000 0.0000 0.8019", "In": "0.3333 0.3333 0.2331; 0.3333 0.3333 0.3085; 0.0000 0.0000 0.4619; 0.0000 0.0000 0.5373; 0.6667 0.6667 0.6919; 0.6667 0.6667 0.7673"}}, "notes_on_the_results": {"doubts": ["At HSE06's coarser settings r²SCAN+rVV10's step is -0.8 mV, in place of -0.1, so HSE06's isn't given."]}, "run_times": ["r²SCAN+rVV10 relaxation in VASP, 3 runs (4 atoms): 139 to 314 s each on 8 vCPUs (AMD EPYC, Intel Xeon).", "r²SCAN+rVV10 relaxation in VASP (12 atoms): 808 s on 16 vCPUs (AMD EPYC).", "r²SCAN+rVV10 single point and bands in VASP (12 atoms): 463 s on 32 vCPUs (AMD EPYC).", "rev-vdW-DF2 relaxation in VASP, 3 runs (4 to 12 atoms): 73 to 357 s each on 8 vCPUs (AMD EPYC, Intel Xeon).", "rev-vdW-DF2 single point and bands in VASP (12 atoms): 188 s on 16 vCPUs (AMD EPYC).", "rev-vdW-DF2 single point and bands with spin–orbit coupling in VASP (12 atoms): 1,073 s on 32 vCPUs (AMD EPYC).", "optB86b-vdW relaxation in VASP, 3 runs (4 to 12 atoms): 74 to 427 s each on 8 vCPUs (AMD EPYC, Intel Xeon).", "optB86b-vdW single point and bands in VASP (12 atoms): 226 s on 16 vCPUs (AMD EPYC).", "LDA relaxation in VASP, 3 runs (4 to 12 atoms): 49 to 300 s each on 8 vCPUs (AMD EPYC).", "LDA single point and bands in VASP (12 atoms): 188 s on 16 vCPUs (AMD EPYC).", "r²SCAN+rVV10 single points with spin in VASP (12 atoms): 976 s on 16 vCPUs (Intel Xeon).", "r²SCAN+rVV10 single points of the layers, together and alone, in VASP (12 atoms): 536 s on 16 vCPUs (Intel Xeon).", "HSE06-D3(BJ) single point in VASP (12 atoms): 1,521 s on 32 vCPUs (AMD EPYC)."]}